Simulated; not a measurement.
{"formula": "TiMnPtAl", "space_group": "F-43m", "property": "dielectric response", "method": {"name": "r²SCAN perturbation theory, at 0 K", "program": "dft", "known_error": "In our tests against measurements, in r²SCAN, electronic permittivities over 5, in transition metals' compounds, were typically 16% too high (12 crystals), and static ones over 40 were from 6 to 130% too high, the largest worst (8, mostly measured at room temperature)."}, "notes": ["In our tests on crystals that have gaps under 1.5 eV and no Pb or Bi, the electronic permittivity was up to 40% off.", "The indices and the reflectance, at normal incidence, hold well below the gap and above the vibrations, and the polarisability is by Clausius and Mossotti's relation.", "The listed frequencies are harmonic, at Γ and transverse, with each degenerate set given once. Stability away from Γ wasn't calculated.", "The static permittivity is for a cell that keeps its shape, so it leaves out any part from a piezoelectric strain.", "The values leave out spin–orbit coupling.", "The remaining notes are on the crystal's structure and ground state.", "In an intermetallic compound, boride, carbide or silicide of a transition metal, the gap in r²SCAN can be too wide as well as too narrow."], "caution": "Some of these results are doubtful; see the notes after them.", "values": {"static_permittivity": 44.8, "electronic_permittivity": 28.1, "ionic_permittivity": 16.7, "refractive_index": 5.3, "principal_refractive_indices": [5.301, 5.301, 5.301], "birefringence": 0.0, "reflectance_below_the_gap": 0.466, "electronic_polarisability_Å3_per_formula_unit": 11.7, "static_permittivity_tensor": [[44.8, 0, 0], [0, 44.8, 0], [0, 0, 44.8]], "electronic_permittivity_tensor": [[28.1, 0, 0], [0, 28.1, 0], [0, 0, 28.1]], "born_charges_e": [{"site": "Ti", "mean": 5.3}, {"site": "Mn", "mean": -4.61}, {"site": "Pt", "mean": -3.75}, {"site": "Al", "mean": 3.05}], "infrared_active_frequencies_cm-1": [224, 270, 327], "permittivity_that_each_adds": [1.49, 13.0, 2.2], "other_optical_frequencies_cm-1": [], "highest_polar_longitudinal_frequency_cm-1": 360}, "structure": {"cell": {"a": 6.014}, "sites": [["Ti", "4a", 0, 0, 0], ["Mn", "4c", 0.25, 0.25, 0.25], ["Pt", "4d", 0.75, 0.75, 0.75], ["Al", "4b", 0.5, 0.5, 0.5]], "relaxed_in": "r²SCAN", "starting_structure": "a calculated one from the Open Quantum Materials Database"}, "ground_state": {"method": "r²SCAN", "program": "dft", "energy_above_hull_meV_per_atom": 44, "magnetic_order": "none"}, "notes_on_the_results": {"notes": ["The k-mesh may be coarse for the vibrations. It wasn't refined further, since a small error in their forces would change the static permittivity by under 4%.", "The least direct gap is only 0.68 eV in r²SCAN, whose gaps are usually too narrow, so the electronic permittivity and the figures that grow with it may be too large. In our tests r²SCAN's ε∞ was 7% above measurement in GaAs, but 29% in Cu₂O, whose band edge has d states.", "Of the 16.7 that the ions add to the mean permittivity, 13.0 comes from the vibration at 270 cm⁻¹ (kinetic energy 59% Ti and 40% Mn), 2.20 from that at 327 cm⁻¹ (84% Al) and 1.49 from that at 224 cm⁻¹ (39% Pt, 35% Mn and 18% Ti). The polar vibrations' mean frequency, weighted by what each adds and taken over inverse squares, is 270 cm⁻¹.", "The lowest optical vibration's kinetic energy is 39% Pt, 35% Mn and 18% Ti, and the highest one's 84% Al."]}, "run_times": {"this_property": ["r²SCAN DFPT Γ-point phonons, permittivity and Born charges with their ground state (4 atoms, 9×9×9 k-mesh, further k-points of its own for the field's response): 25 s on 4 vCPUs (AMD EPYC)."]}}